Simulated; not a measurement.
{"molecule": "Ir(PF3)2", "what": "The cross section and rate for the ionisation of bis(trifluorophosphine)iridium by electrons, with its polarisability, in the gas", "formula": "F6IrP2", "ligands": {"PF3": "trifluorophosphine"}, "about": "Each species is calculated as one molecule in vacuum, in its lowest form found. Molecules are chosen to fill series, and some have never been made.", "series": ["The ions of M(PF3)2, in the gas", "The ions of IrL2 (L neutral), in the gas", "The ions of Ir(CO)₂₋ₙ(PF3)ₙ, in the gas", "The ions of Ir(PF3)ₙ, in the gas"], "method": {"structure": "The lowest form found of the neutral, a doublet, from starts that the learned potential OrbMol-v2 proposed. It was relaxed in ωB97X-D3(BJ), in PySCF.", "cross_section": "The binary-encounter-Bethe (BEB) model of Kim and Rudd (Phys. Rev. A 50, 3954), a formula with no fitted constant, on the binding and kinetic energies of Hartree–Fock orbitals from PySCF 2.15.1. Those are in def2-TZVP. The level with the largest share (98%) of the orbital that ωB97X-D3(BJ)'s ion lacks is moved to ωB97M-V's vertical ionisation energy, as is any that lies above that, and the others keep Hartree–Fock's energies, which are often too deep. The rates depend strongly on those levels, so they're rougher than the peak. It's the total over all the ions that a collision gives, but leaves out excitation followed by autoionisation. Orbitals of like energies are listed together. Atoms beyond Ne have that basis uncontracted, and SBKJC core potentials, after Huo and Kim (Chem. Phys. Lett. 319, 576). Ionisation from those cores is left out.", "on_G₀W₀'s_levels": "The same sum, on ωB97X-D3(BJ)'s orbitals in that basis, with their binding energies from PySCF's G₀W₀ (density-fitted, by analytic continuation), and with no level moved. Each estimates a band of the photoelectron spectrum, without spin–orbit coupling, though beyond about 20 eV a real band often breaks up into satellites. Levels that DFT puts deeper than 40 eV only keep DFT's energies, and are marked so. A level's make-up is Löwdin's, in the free atoms' orbitals. Each spin has levels of its own, which only roughly stand for the ion's multiplets.", "dipole_and_polarisability": "ωB97M-V without its VV10 term, in PySCF, with all electrons in x2c-TZVPPall and diffuse functions. The polarisability is the electronic part alone, from the dipole in small static fields."}, "checks_against_measurements": ["On 1 measured peak cross section of a transition metal's compound, BEB on Hartree–Fock's levels is off by 0.30 Å² (2.0%), but that is too few to judge. BEB on G₀W₀'s levels is off by 9.7%.", "The rates, and the cross sections away from the peak, aren't checked.", "On 23 measured first photoelectron bands of transition metals' compounds (mostly closed shells), G₀W₀ is off by a mean of 0.25 eV (2.6%) and at most 0.7 eV, which passes the limit of 5% that was set beforehand. Their deeper levels aren't checked.", "On 16 measured polarisabilities (of hydrides, halides, three metallocenes and OsO4), ωB97M-V is off by a mean of 0.31 Å³ (3.6%), which passes the limit of 6% that was set beforehand, as do its trends. It had no case like this one, so this counts as unchecked."], "doubts": ["Some of these results are doubtful; see the notes after them."], "vertical_ionisation_energy_eV": {"ωB97M-V": 8.17, "PBE0-D3(BJ)": 8.23, "r²SCAN-D4": 8.18, "B2GP-PLYP-D3(BJ)": 8.35}, "Hartree–Fock_orbitals_[binding_eV,kinetic_eV,electrons]": [[8.9, 43.5, 1, "moved to the ionisation energy"], [9.4, 48.1, 1], [9.8, 49.8, 1], [10.6, 52.4, 2], [11.1, 53.7, 2], [11.9, 52.4, 2], [15.0, 49.9, 1], [16.0, 52.7, 2], [16.3, 51.6, 1], [18.3, 90.6, 6], [18.7, 88.1, 6], [19.9, 81.6, 8], [21.2, 68.4, 3], [21.5, 64.7, 1], [21.7, 74.4, 8], [25.3, 62.3, 4], [44.7, 104.7, 8], [46.2, 92.6, 4], [65.4, 59.7, 4], [67.1, 59.4, 2], [113.2, 45.5, 2], [716.9, 1013.4, 12]], "BEB_cross_section_Å²": {"10 eV": 0.21, "12 eV": 0.805, "15 eV": 2.01, "20 eV": 4.02, "30 eV": 8.58, "50 eV": 13.3, "70 eV": 15.2, "100 eV": 15.8, "200 eV": 13.9, "500 eV": 8.97, "1000 eV": 5.65}, "its_peak": {"eV": 100, "Å²": 15.8}, "BEB_rate_coefficient_for_Maxwellian_electrons_m³_per_s": {"kT = 2 eV": {"value": 4.1e-16, "with_the_methods'_highest_and_lowest_ionisation_energies": [3.9e-16, 4.1e-16]}, "kT = 3 eV": {"value": 2.8e-15, "with_the_methods'_highest_and_lowest_ionisation_energies": [2.7e-15, 2.8e-15]}, "kT = 5 eV": {"value": 1.7e-14, "with_the_methods'_highest_and_lowest_ionisation_energies": [1.7e-14, 1.7e-14]}, "kT = 10 eV": {"value": 8.9e-14, "with_the_methods'_highest_and_lowest_ionisation_energies": [8.8e-14, 8.9e-14]}}, "on_G₀W₀'s_levels": {"G₀W₀_levels_[binding_eV,kinetic_eV,electrons,make-up]": [[8.0, 47.1, 1, "40% Ir 5d, 21% P 3s"], [8.3, 48.0, 1, "78% Ir 5d"], [8.5, 49.1, 1, "79% Ir 5d"], [9.4, 53.7, 2, "88% Ir 5d"], [9.6, 54.5, 1, "88% Ir 5d"], [9.8, 53.5, 1, "89% Ir 5d"], [10.5, 54.8, 1, "82% Ir 5d"], [10.8, 54.7, 1, "79% Ir 5d"], [13.8, 59.2, 1, "38% F 2p, 32% Ir 5d"], [14.2, 59.4, 1, "48% F 2p"], [14.2, 61.3, 1, "42% Ir 5d, 37% F 2p"], [14.6, 61.1, 1, "50% F 2p"], [15.8, 93.1, 4, "100% F 2p"], [16.2, 89.1, 7, "97% F 2p"], [16.4, 86.5, 1, "95% F 2p"], [17.4, 81.8, 8, "98% F 2p"], [18.5, 63.6, 2, "72% F 2p"], [18.9, 60.8, 2, "69% F 2p, 20% P 3p"], [19.4, 74.6, 8, "82% F 2p"], [22.6, 61.8, 4, "55% F 2p, 25% P 3s"], [38.2, 105.4, 8, "88% F 2s"], [39.7, 90.0, 4, "75% F 2s"], [58.8, 60.3, 4, "99% Ir 5p", "DFT's"], [59.8, 60.0, 2, "99% Ir 5p", "DFT's"], [102.2, 46.6, 2, "97% Ir 5s", "DFT's"], [675.0, 1012.8, 12, "100% F 1s", "DFT's"]], "BEB_cross_section_Å²": {"8 eV": 0.00171, "10 eV": 0.526, "12 eV": 1.54, "15 eV": 3.03, "20 eV": 6.0, "30 eV": 11.5, "50 eV": 16.8, "70 eV": 18.6, "100 eV": 19.1, "200 eV": 16.5, "500 eV": 10.5, "1000 eV": 6.57}, "its_peak": {"eV": 93, "Å²": 19.1}, "BEB_rate_coefficient_for_Maxwellian_electrons_m³_per_s": {"kT = 2 eV": 7.4e-16, "kT = 3 eV": 4.6e-15, "kT = 5 eV": 2.5e-14, "kT = 10 eV": 1.2e-13}, "agreement": "Its first level, at 7.98 eV, is 2% below ωB97M-V's vertical ionisation energy without its spin–orbit shift. Its peak is 21% above that on Hartree–Fock's levels, and its rate at kT = 3 eV is 63% above theirs."}, "in_ωB97M-V": {"dipole_moment_D": 2.69, "mean_polarisability_Å³": 13.2}, "atoms_in_ωB97X-D3(BJ)_Å": "Ir 0.000 0.000 0.000; F -1.431 2.124 1.960; P -0.173 1.226 1.717; F 0.921 2.278 2.104; F -0.206 0.456 3.077; F 0.990 -2.265 1.965; P -0.100 -1.914 0.904; F -1.349 -2.216 1.791; F -0.069 -3.266 0.108", "notes_on_the_results": {"doubts": ["In the reference determinant of B2GP-PLYP-D3(BJ), Ir(PF3)2⁺ at the neutral's structure is a mixture of spins (⟨S²⟩ is 0.20, against 0.00 for a pure singlet), which makes B2GP-PLYP-D3(BJ) less sure."]}, "run_times": ["ωB97X-D3(BJ) relaxations of a neutral species, with its vibrations, and its single points in four functionals and with spin–orbit coupling, and its ions at that structure, its Hartree–Fock orbitals and its dipole in small fields, in PySCF (9 atoms): 1,825 s on 8 vCPUs (AMD EPYC).", "ωB97X-D3(BJ) single points of a neutral and its cation, with the neutral's Hartree–Fock orbitals and G0W0 levels, in PySCF (9 atoms): 300 s on 8 vCPUs (AMD EPYC)."]}